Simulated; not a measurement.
{"formula": "BaMnVF7", "space_group": "C2/c", "property": "orbital make-up of the electronic states", "method": {"name": "r²SCAN+U (U = 1.7 eV on Mn and 1 eV on V), with Löwdin's projections of the states", "program": "our DFT code", "known_error": "In our tests on eleven compounds of Cr to Ni, VASP's U, which acts on other orbitals than our DFT code's, gave the d states 1 to 9 points more of the valence edge, in one made the lowest empty state another band's, and moved the d states' centre up by up to 0.4 eV and the anion's p down by up to 0.6 in the five where those were compared, while another choice of orbitals often changes a share by 10 to 60% of itself."}, "notes": ["Our DFT code projects the states on free atoms' orbitals, made orthogonal by Löwdin's method, and our own script averages over energy, so counts and shares are approximate.", "A shell's centre is the mean energy of the middle 80% of its filled states, over all its element's atoms, and its marks are the means around their 10% and 90% points. Its count includes its share of the bonds, so a formally empty shell has one too.", "What a shell has below the lowest energy that is counted, as in the 2s bands of N, O and F, is left out, so its count can be short.", "Energies are from the valence-band top, and states are counted down to −12 eV, or −17 for Ba 5p. A shell may have gaps between its marks, so its centre is a mean and needn't be a level. Weight in a distant band can pull a mark far out, and the centre too.", "The U lowers the filled states of the shell that it acts on and raises the empty ones, so these figures depend on its size.", "The shares of the highest filled and the lowest empty state are means over any states that are degenerate with them. Those within 0.3 eV can differ, since a flatter band nearby can outweigh that state.", "The rest of the states lies in shells that aren't named, such as most elements' outer s, or in no orbital, as between the atoms. Most metals' empty p shells aren't projected on, so their neighbours' counts and shares take in part of that weight.", "The empty d shell of Ba is projected on for the shares, and not for the counts.", "The d shell of Ba is wide enough to take in part of the neighbours' states, so its weight in the filled states can be too high.", "These states are calculated without spin–orbit coupling, which would split Ba 5p.", "The remaining notes are on the crystal's structure and ground state.", "In our tests on five chlorides and bromides, the gap in r²SCAN with a U was up to 1.5 eV too narrow. We have tested no fluoride, whose gap may be several eV too narrow.", "r²SCAN+U can choose the wrong magnetic order, or give one to a crystal that really has none."], "caution": "The crystal's structure or ground state is in some doubt; see the notes after the results.", "structure": {"cell": {"a": 13.276, "b": 5.17, "c": 15.543, "beta": 89.9}, "sites": [["Ba", "8f", 0.1992, 0.4392, 0.3711], ["Mn", "8f", 0.0998, 0.4602, 0.125], ["V", "4a", 0, 0, 0], ["V", "4e", 0, 0.9346, 0.25], ["F", "8f", 0.0252, 0.3242, 0.8387], ["F", "8f", 0.0242, 0.1409, 0.3806], ["F", "8f", 0.0829, 0.3042, -0.0029], ["F", "8f", 0.1068, 0.202, 0.2331], ["F", "8f", 0.1184, 0.1892, 0.536], ["F", "8f", 0.1449, 0.2607, 0.7205], ["F", "8f", 0.2496, 0.0738, 0.8957]], "relaxed_in": "r²SCAN+U (U = 1.7 eV on Mn and 1 eV on V)", "starting_structure": "a calculated one from the Materials Project"}, "values": {"filled_shells": {"Ba 5p": {"electrons_per_atom": 6.0, "centre_eV": -11.2, "lower_mark_eV": -11.3, "upper_mark_eV": -10.1}, "Mn 3d": {"electrons_per_atom": 5.1, "centre_eV": -1.93, "lower_mark_eV": -5.2, "upper_mark_eV": -0.4}, "V 3d": {"electrons_per_atom": 2.9, "centre_eV": -2.44, "lower_mark_eV": -6.1, "upper_mark_eV": -0.1}, "F 2p": {"electrons_per_atom": 5.7, "centre_eV": -4.48, "lower_mark_eV": -6.1, "upper_mark_eV": -3.0}}, "shares_within_0.3_eV_of_the_valence_band_top_percent": {"V 3d": 44, "Mn 3d": 30, "F 2p": 24, "the rest": 2}, "shares_within_0.3_eV_of_the_conduction_band_bottom_percent": {"V 3d": 87, "F 2p": 11, "the rest": 1}, "shares_of_the_highest_filled_state_percent": {"V 3d": 40, "Mn 3d": 30, "F 2p": 28, "the rest": 2}, "shares_of_the_lowest_empty_state_percent": {"V 3d": 87, "F 2p": 11, "Mn 3d": 1, "Ba 5d": 1, "the rest": 1}, "other_spins_edge_below_the_valence_band_top_eV": 2.77, "other_spins_edge_above_the_conduction_band_bottom_eV": 1.26, "top_and_bottom_have_opposite_spins": false}, "ground_state": {"method": "r²SCAN+U", "program": "our DFT code", "energy_above_hull_meV_per_atom": 50, "magnetic_order": "ferromagnetic", "kind_of_order_is_decided_in_this_method": false}, "notes_on_the_results": {"notes": ["The highest energy at which Ba 5p holds most of the states is −10.93 eV, and the next band begins 4.10 eV above that.", "The remaining notes are on the crystal's structure and ground state.", "Another structure of this formula, one built by analogy with a form of BaMnFeF₇, in space group P2_1/c, lies 48 meV per atom below the crystal.", "The magnetic order is undecided, since the lowest states are too close to rank with confidence.", "The electrons with a U may settle in several states, and this is the lowest that a search found in this cell."]}, "run_times": {"this_property": ["Our DFT code, r²SCAN+U single point with density of states, 2 runs (40 atoms, 75 k-points, 576-point k-mesh for the density of states, spin-polarised): 6.7 to 8.3 min each on 16 vCPUs (AMD EPYC).", "Of these, the runs added for the analysis of the shells (methods run: r²SCAN+U) used 2.2 vCPU-hours.", "Of these, the runs added for the analysis of the band edges (methods run: r²SCAN+U) used 1.8 vCPU-hours.", "A calculation may also rest on runs that weren't added for it."]}}